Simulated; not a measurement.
{"formula": "Sr3Hf2O7", "space_group": "I4/mmm", "property": "Seebeck coefficient against doping and temperature", "of": {"carriers": "holes"}, "method": {"name": "Boltzmann equation at a constant relaxation time, on HSE06's bands with spin–orbit coupling, as our own script fitted them to its levels and r²SCAN's", "program": "The DFT code and BoltzTraP2 26.3.1", "known_error": "In our only tests with gaps over 1 eV in r²SCAN, on three oxides and TiCoSb, whose gaps reach 2.2 eV, it fell short of all 14 measured coefficients, typically by a third. Our checks add no k-points between the lines that a note describes, so a value can occasionally be off by several times what they show, above all where many bands cross near an edge, as in a supercell."}, "notes": ["Each mass is that of one parabolic band with as many holes and the same conductivity or Seebeck coefficient.", "The values without an axis are for grains of all orientations side by side.", "While one sign of carrier conducts, the coefficient depends on how the relaxation time changes with energy, and not on its length. The second set of values has scattering in proportion to the density of states, which in doped crystals missed measurements by more, nearly always falling short, and sometimes had the wrong sign.", "Doping only moves the Fermi level in the static crystal's bands, which is crude at 10²¹ per cm³. Phonon drag and polarons are left out, and whether the crystal can be so doped or so heated isn't calculated.", "The remaining notes are on the crystal's structure and ground state.", "The gap in r²SCAN is typically 20 to 30% too narrow, by our tests."], "caution": "The crystal's structure or ground state is in some doubt; see the notes after the results.", "values": {"net_doping_per_cm3": [1e+18, 1e+19, 1e+20, 1e+21], "seebeck_coefficient_microvolt_per_K": {"300 K": [620, 423, 230, 99], "600 K": [745, 547, 352, 182], "900 K": [815, 617, 420, 233]}, "seebeck_coefficient_with_scattering_by_density_of_states_microvolt_per_K": {"300 K": [563, 365, 172, 15], "600 K": [660, 462, 266, 93], "900 K": [728, 530, 333, 150]}, "seebeck_coefficient_by_axis_microvolt_per_K": {"a": {"300 K": [629, 432, 241, 113], "600 K": [758, 560, 365, 191], "900 K": [826, 628, 431, 242]}, "c": {"300 K": [612, 414, 220, 81], "600 K": [730, 531, 336, 170], "900 K": [799, 601, 404, 219]}}, "conductivity_over_relaxation_time_1e18_per_ohm_m_s": {"300 K": [0.016, 0.16, 1.5, 10], "600 K": [0.011, 0.11, 1.0, 8.8], "900 K": [0.0082, 0.082, 0.81, 7.4]}, "conductivity_over_relaxation_time_by_axis_1e18_per_ohm_m_s": {"a": {"300 K": [0.012, 0.12, 1.1, 8.7], "600 K": [0.0088, 0.087, 0.86, 7.7], "900 K": [0.0071, 0.071, 0.71, 6.6]}, "c": {"300 K": [0.024, 0.24, 2.2, 13], "600 K": [0.014, 0.14, 1.4, 11], "900 K": [0.01, 0.1, 1.0, 9.0]}}, "fermi_level_below_the_valence_band_top_eV": {"300 K": [-0.13, -0.07, 0.0, 0.1], "600 K": [-0.32, -0.2, -0.08, 0.06], "900 K": [-0.55, -0.37, -0.19, 0.0]}, "conductivity_mass_in_electron_masses": {"300 K": [1.8, 1.8, 1.9, 2.8], "600 K": [2.7, 2.7, 2.7, 3.2], "900 K": [3.5, 3.5, 3.5, 3.8]}, "seebeck_mass_in_electron_masses": {"300 K": [2.7, 2.7, 2.7, 3.6], "600 K": [3.5, 3.5, 3.6, 4.1], "900 K": [4.0, 4.0, 4.0, 4.2]}, "highest_power_factor_over_relaxation_time_1e10_W_per_m_K2_s": {"300 K": 9.9, "600 K": 29, "900 K": 40}, "doping_at_that_power_factor_per_cm3": {"300 K": 1e+21, "600 K": 1e+21, "900 K": 1e+21}, "seebeck_coefficient_at_that_power_factor_microvolt_per_K": {"300 K": 99, "600 K": 182, "900 K": 233}, "with_a_coefficient_of_at_least_100_microvolt_per_K": {"highest_power_factor_over_relaxation_time_1e10_W_per_m_K2_s": {"300 K": 9.6}, "doping_at_that_power_factor_per_cm3": {"300 K": 9e+20}, "seebeck_coefficient_at_that_power_factor_microvolt_per_K": {"300 K": 101}}, "gap_of_these_bands_eV": 5.25}, "structure": {"cell": {"a": 4.108, "c": 20.902}, "sites": [["Sr", "2a", 0, 0, 0], ["Sr", "4e", 0, 0, 0.1865], ["Hf", "4e", 0, 0, 0.4004], ["O", "2b", 0, 0, 0.5], ["O", "4e", 0, 0, 0.3014], ["O", "8g", 0, 0.5, 0.0979]], "relaxed_in": "r²SCAN", "starting_structure": "a calculated one from the Alexandria database"}, "ground_state": {"method": "r²SCAN", "program": "dft", "energy_above_hull_meV_per_atom": 27, "magnetic_order": "none"}, "notes_on_the_results": {"notes": ["The bands are r²SCAN's, corrected by a fit to HSE06's own levels at 48 k-points. Near the edges the fit misses a point that is left out of it by about 12 meV, on average.", "The bands have a gap of 5.25 eV, against a gap of 4.26 eV in r²SCAN with spin–orbit coupling.", "Within 0.3 eV of their top, the valence bands have maxima at the zone-boundary point k = (0.5, 0.5, 0) (2 valleys), at Γ (one valley, 0.14 eV lower) and at Γ (one valley, 0.23 eV lower). Here k is in the reciprocal axes of the conventional cell. Valleys with a barrier of under 15 meV between them count as one. Where two bands cross, the interpolation can make the crossing look like a valley.", "The sums count the calculated bands' states within 1.2 eV of the band edges, with BoltzTraP2's limit on the Fermi function's argument (fd._FD_XMAX) set to 60. For the second set, our script finds the mean squared velocity at each energy in bins of 0.005 meV, on up to eight randomly shifted k-meshes.", "BoltzTraP2 interpolated the bands from 307 k-points that symmetry leaves distinct, and misses further points near the edges by about 1 meV. The crystal's lattice planes lie up to 10.5 Å apart, so each k-point near a band edge was put on a line of 12 across the zone, at right angles to those planes. As a check, the sums were repeated with lines of half as many, and with a Fourier series that is smoother from one line to the next, each time with other random shifts. That changes the given tables of Seebeck coefficients and conductivities by 3% or less, with a coefficient's size taken as at least 86 μV/K and at most 500.", "The highest power factor is sought among the dopings of 10¹⁷ to 10²¹ per cm³ that give the coefficient the carriers' own sign, and leave the Fermi level within 0.5 eV of the gap. At 300, 600 and 900 K it is still rising at one of those limits. At 300 K its coefficient is under 100 μV/K in size, so the carriers' own conduction of heat would leave a poor thermoelectric.", "The remaining notes are on the crystal's structure and ground state.", "Another structure of this formula, one from the Materials Project in space group Ccce, lies 15 meV per atom below the crystal."]}, "run_times": {"this_property": ["r²SCAN+SOC single point with band energies, 4 runs (12 atoms, 64 k-points): from 7 s (bands at 8 k-points) to 23 s (bands at 87 k-points) on 16 vCPUs (AMD EPYC), summing to 55 s.", "r²SCAN+SOC single point with band energies (12 atoms, 64 k-points, bands at 6 k-points): 16 s on 4 vCPUs (AMD EPYC).", "Gaussian-process model of a hybrid's correction to the bands, 4 runs: 1 to 2 s each on 4 vCPUs (Intel Xeon), summing to 5 s.", "HSE06+SOC single point with band energies, 3 runs (12 atoms, 25 k-points, light settings): from 60 s (bands at 12 k-points) to 80 s (bands at 18 k-points) on 16 vCPUs (AMD EPYC), summing to 3.5 min.", "r²SCAN+SOC single point with band energies, 2 runs (12 atoms, 64 k-points, bands at 82 k-points): 44 to 56 s each on 16 vCPUs (Intel Xeon).", "BoltzTraP2, band interpolation and Boltzmann transport, 3 runs (12 atoms, 15 bands): from 20 s (213 irreducible k-points) to 22 s (307 irreducible k-points) on 4 vCPUs (AMD EPYC), summing to 64 s.", "BoltzTraP2, band interpolation and search for valleys (12 atoms, 15 bands, 149 irreducible k-points): 2 s on 4 vCPUs (AMD EPYC).", "Together these used 1.7 vCPU-hours."]}}